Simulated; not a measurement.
{"formula": "LiAgNp2O2Te2", "space_group": "P-4m2", "property": "Mössbauer parameters", "of": {"nucleus": "237Np"}, "method": {"name": "r²SCAN", "program": "dft", "known_error": "In our tests its isomer shifts missed 6 measured ones by 6 mm/s on average, of a range of 92."}, "notes": ["The parameters are for atoms at rest. They are calculated with harder PAW data than usual. Velocities are for the γ ray of 59.54 keV. The coupling is eQVzz, for the ground level's tabulated quadrupole moment Q of +3886 mb (Stone, IAEA, INDC(NDS)-0833, 2021).", "The isomer shift is against NpAl₂, from the density at the nucleus by a straight line that is fitted to the measured shifts of 6 sites. So few sites, of which only one is in a metal, make the known error itself unsure. The one of Np(VI) was missed by 16 mm/s when it was left out of the fit. We haven't compared this nucleus's calculated couplings with measured ones.", "Spin–orbit coupling is left out, which can move the gradients at and beside Np and Te. In our tests it moved some heavy elements' by next to nothing, and Bi's in Bi₂Se₃ by over half.", "The gradients are those of the magnetic state, whose order, uneven filling of the orbitals or slight distortion can give a site a gradient or an asymmetry that the structure's symmetry forbids.", "The remaining notes are on the crystal's structure and ground state.", "A partly filled 5f shell has several states in r²SCAN, and a calculation can end in one that is up to 0.1 eV per atom above the lowest, with another gap and another ranking of the magnetic orders.", "The ground state's moments on neptunium are the spins alone, without the orbital moments that spin–orbit coupling brings. The real moments on neptunium, and their order, may be quite different, or they may vanish.", "r²SCAN puts the filled 5f levels of neptunium too high and the empty ones too low, so the real gap may be much wider than r²SCAN's.", "With spin–orbit coupling a gap in r²SCAN is usually too narrow, so it needn't be nearer the real one than the gap without.", "r²SCAN can choose the wrong magnetic order, or give one to a crystal that really has none."], "caution": "The crystal's structure or ground state is in some doubt; see the notes after the results.", "values": {"sites": {"Np": {"isomer_shift_mm_per_s": 26, "quadrupole_coupling_mm_per_s": null}}}, "structure": {"cell": {"a": 4.138, "c": 9.802}, "sites": [["Li", "1a", 0, 0, 0], ["Ag", "1b", 0.5, 0.5, 0], ["Np", "2g", 0, 0.5, 0.3803], ["O", "1c", 0.5, 0.5, 0.5], ["O", "1d", 0, 0, 0.5], ["Te", "2g", 0, 0.5, 0.8046]], "relaxed_in": "r²SCAN", "starting_structure": "a calculated one from the Open Quantum Materials Database"}, "ground_state": {"method": "r²SCAN", "program": "dft", "energy_above_hull_meV_per_atom": 13, "magnetic_order": "antiferromagnetic"}, "notes_on_the_results": {"notes": ["At Np the calculation gives a quadrupole coupling eQVzz of +59.13 mm/s, from Vzz = +30.2 along c and η = 0.09, with Vzz in 10²¹ V/m².", "No quadrupole coupling is given as a value, since the f shell may be partly filled, and this calculation can't be relied on for which of its orbitals are filled.", "No hyperfine field is given, since at Np it usually comes mostly from the 5f electrons' orbital moment, which needs spin–orbit coupling.", "The remaining notes are on the crystal's structure and ground state.", "The ground state's band edges weren't searched for again with spin–orbit coupling, so its gap with that may be too wide."]}, "run_times": {"this_property": ["r²SCAN single point with electric field gradients (32 atoms, 64 k-points, spin-polarised, 800 eV cutoff): 20 min on 32 vCPUs (Intel Xeon)."]}}